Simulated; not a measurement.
{"property": "adsorption energy", "adsorbate": "C2H6", "adsorbate_name": "ethane", "adsorbate_formula": "C2H6", "surface": "bare Ir(111)", "series": ["Adsorption of ethyl compounds, EtX, on bare Ir(111), changing the head group X", "Adsorption of the C2 hydrocarbons on bare Ir(111), changing the order of the C–C bond", "Adsorption of C2H6 on the close-packed faces of bare metals, changing the metal"], "definition": "The energy of the slab with one adsorbate, less those of the relaxed clean slab and the free adsorbate, so that a negative one means binding. It has no zero-point, thermal or spin–orbit term.", "method": "Plane-wave PAW DFT, with a dipole correction and Gaussian smearing of 0.2 eV, extrapolated to none. r²SCAN+rVV10 relaxed the slabs at a cutoff of 570 eV with a shifted 2×2 mesh, and their energies are single points with a shifted 3×3 mesh. rev-vdW-DF2 and vdW-DF2 each relaxed the lowest structure and its references again, with no search of its own (so a looser form may be lower in it) and with the slab scaled to its own lattice, at 510 eV (570 for vdW-DF2). The free adsorbate is in a box, at Γ with 0.01 eV of smearing. The DFT code's cutoffs are the middle of a smooth edge, and its single points have its search for lower electronic states. The slab's runs have no spin.", "slab": "The slab was cut from the bulk crystal, with 4 atomic layers. The lowest 2 are held at the bulk's places. Its cell has 64 Ir, and one adsorbate on one side, which is 0.98 per nm².", "search": "The learned potential PET-MAD with D3 and another learned potential proposed poses from 240 starts and 48 further moves. DFT took a few steps in 10 trials, and went on to relax 3. The search was for the whole molecule, and didn't look for its reactions, whose products may lie much lower. Starts were put in contact, so a barrier may lie between the gas and a structure here.", "known_errors": "Against 16 measured energies of NH₃ and small organic molecules on Cu, Ag, Au and Pt, r²SCAN+rVV10 failed our check. It missed them by 0.22 eV on average (31% of their mean), always binding too strongly, and changes between like cases by 0.22 eV (42%). The other methods' errors in the energies were 11% in rev-vdW-DF2, 34% in vdW-DF2 and 55% in RPBE (4 cases). Against the RPA on its own structures, on Cu, Ru, Mo and TiN, r²SCAN+rVV10 bound molecules more strongly by 0.42 eV on average (44%, in 38 cases), and atoms and radicals by 0.45 eV (12%, in 17). rev-vdW-DF2 did so by 21% and 13%. In 70 random cases, two searches that were at least as thorough as this one differed by over 0.05 eV in five (by up to 1.2 eV, or about 50%), and in a sixth only one of them found a minimum with the molecule whole. So a lower structure is missed in a few per cent or more. In 25 cases, 1.3 to 2 times the area moved the energy by 0.02 eV on average (1%), and 0.19 at most. On ten metallic faces two more held layers moved CO's and O's energies by 0.06 eV on average (2%), and by 0.13 at most. ", "adsorption_energy_eV": {"r²SCAN+rVV10": -0.35, "rev-vdW-DF2": -0.26, "vdW-DF2": -0.23}, "agreement": "The 3 functionals agree on the sign. They span 0.12 eV, or 34% of r²SCAN+rVV10's value.", "in_r²SCAN+rVV10": {"geometry": {"about": "A bond here is a distance within 0.4 Å of the sum of two covalent radii, or 0.3 Å with H, and a partial one within about 0.7 Å.", "binding": "Its H is near enough to the surface's Ir for a long or partial bond.", "bonds_to_the_surface": {"adsorbate H (which had bonds to 1 C) to surface Ir": {"ang": [2.4], "bond_index_ICOBI": [0.03]}}, "height_of_its_lowest_C_over_the_outermost_Ir_ang": 3.3, "its_most_changed_bonds_free_and_adsorbed_ang": {"C–H": [[1.091, 1.106], [1.091, 1.105], [1.091, 1.092], [1.091, 1.092]], "C–C": [[1.522, 1.514]]}, "largest_move_in_the_slab_but_for_H_ang": {"Ir": 0.01}, "shortest_distance_to_its_periodic_images_ang": 7.75}, "parts_of_the_energy_eV": {"straining_the_slab": 0.0, "straining_the_adsorbate": 0.01, "joining_the_two_in_those_shapes": -0.36}, "rVV10's_term_within_the_whole_eV": -0.25, "bader_charges_e": {"net_on_the_adsorbate's_atoms": 0.01, "at_its_closest_bonds_before_and_after": {"adsorbate H (which had bonds to 1 C)": [-0.02, -0.03], "surface Ir": [-0.07, -0.05]}}, "dipole_of_the_free_adsorbate_debye": 0.0, "work_function_clean_and_covered_eV": [5.63, 5.25], "d_band_centre_of_the_clean_site_from_the_fermi_level_eV": {"Ir": -2.32}, "structure": {"about": "In Å, from the slab's nearest atom, with z along the outward normal.", "cell_ang": [[10.844, 0.0, 0.0], [-5.422, 9.391, 0.0], [0.0, 0.0, 28.0]], "adsorbate": ["C -0.09 0.65 3.30", "C -1.25 1.62 3.32", "H 0.87 1.15 3.29", "H -0.13 0.00 2.40", "H -0.12 -0.04 4.15", "H -1.21 2.31 2.45", "H -1.24 2.25 4.21", "H -2.22 1.11 3.27"], "nearest_atoms_of_the_slab": ["Ir 0.00 0.00 0.00", "Ir -1.36 2.35 0.00", "Ir -2.72 0.00 -0.01", "Ir 1.36 2.35 -0.01", "Ir -1.36 -2.35 -0.01", "Ir 0.00 4.70 -0.01", "Ir 1.36 -2.35 -0.01", "Ir 2.71 0.00 -0.01", "Ir -2.71 4.70 -0.01", "Ir -4.07 2.35 -0.01"]}}, "as_the_other_functionals_relaxed_it": {"rev-vdW-DF2": {"lattice_longer_by_percent": 0.6, "binding": "No atom of it is within bonding distance of the surface, and it has no ordinary hydrogen bond.", "distance_from_its_H_to_Ir_ang": 2.5}, "vdW-DF2": {"lattice_longer_by_percent": 4.0, "binding": "No atom of it is within bonding distance of the surface, and it has no ordinary hydrogen bond.", "distance_from_its_H_to_Ir_ang": 2.88}}, "orbital_levels_from_the_vacuum_eV": {"about": "An empty level within 1.2 eV of the vacuum is left out.", "r²SCAN+rVV10": {"free_adsorbate": {"highest_filled": -8.42}}}, "runs_below": "They are those on the slab with its adsorbate, and any that ran out of memory. The references' had like inputs, and are left out with their warnings. The first steps were stopped after six on purpose, which the DFT code can call a failure.", "run_times": ["relaxations with a learned potential, and not DFT (72 atoms): 13 s on one shared H100.", "search for poses with the learned potential PET-MAD-S 1.6.0 and D3 (72 atoms): 813 s on 16 vCPUs (AMD EPYC).", "r²SCAN+rVV10 first steps from several poses in the DFT code, 3 runs (72 atoms): 506 to 1,975 s each on 8 vCPUs (AMD EPYC, Intel Xeon).", "r²SCAN+rVV10 relaxation, 3 runs (72 atoms): 169 to 833 s each on 8 vCPUs (AMD EPYC, Intel Xeon).", "r²SCAN+rVV10 single point (72 atoms): 1,157 s on 8 vCPUs (Intel Xeon).", "rev-vdW-DF2 relaxation (72 atoms): 192 s on 8 vCPUs (AMD EPYC).", "rev-vdW-DF2 single point (72 atoms): 269 s on 8 vCPUs (Intel Xeon).", "vdW-DF2 relaxation (72 atoms): 373 s on 8 vCPUs (AMD EPYC).", "vdW-DF2 single point (72 atoms): 122 s on 8 vCPUs (AMD EPYC)."]}